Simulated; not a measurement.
{"formula": "RhIr2Pt2", "space_group": "C2/m", "property": "Mössbauer parameters", "of": {"nucleus": "193Ir"}, "method": {"name": "r²SCAN", "program": "dft", "known_error": "These runs use's own PAW data, which differ from the ground state's."}, "notes": ["Spin–orbit coupling is left out, which can move the gradients at and beside Ir and Pt. In our tests it moved some heavy elements' by next to nothing, and Bi's in Bi₂Se₃ by over half.", "Where the asymmetry is near 1, the signs and Vzz's axis say little."], "structure": {"cell": {"a": 8.655, "b": 3.869, "c": 6.124, "beta": 134.96}, "sites": [["Rh", "2a", 0, 0, 0], ["Ir", "4i", 0.1992, 0, 0.5943], ["Pt", "4i", 0.4014, 0, 0.2004]], "relaxed_in": "r²SCAN", "starting_structure": "a calculated one from the Alexandria database"}, "values": {"sites": {"Ir": {"isomer_shift_mm_per_s": -0.15, "quadrupole_splitting_mm_per_s": -0.21, "Vzz_1e21_V_per_m2": -1.24, "asymmetry": 0.9, "Vzz_axis": "along its bonds to Pt and Rh"}}}, "ground_state": {"method": "r²SCAN", "program": "dft", "energy_above_hull_meV_per_atom": 53, "magnetic_order": "none"}, "notes_on_the_results": {"notes": ["The parameters are for atoms at rest. Velocities are for the γ ray of 73 keV. The splitting has the sign of eQVzz, for the ground level's tabulated quadrupole moment Q of +751 mb (Stone, IAEA, INDC(NDS)-0833, 2021).", "By Löwdin's projections in the DFT code, Ir's d orbitals hold 7.86 electrons, and dxy + dx²−y² − (dxz + dyz)/2 − dz² is −0.03, with z along the axis of Vzz. These counts move charge from anions to cations, so they compare only between sites with like neighbours, and to about 0.03 electron. A positive imbalance makes Vzz more positive, but uneven p orbitals, which aren't counted, often outweigh it.", "The isomer shift is against Ir metal, from the density at the nucleus by a straight line that is fitted to the measured shifts of 7 sites. So few sites make the known error itself unsure, and five of them are complex ions, which we calculated in salts of our own choice."]}, "run_times": {"this_property": ["r²SCAN single point with electric field gradients (5 atoms, 5,625 k-points): 34 s on 16 vCPUs (Intel Xeon).", "r²SCAN single point with electric field gradients on a coarser k-mesh as a check (5 atoms, 2,592 k-points): 74 s on 4 vCPUs (Intel Xeon).", "r²SCAN single point (5 atoms, 1,215 k-points): 27 s on 4 vCPUs (AMD EPYC).", "Together these used 16 vCPU-minutes."]}}